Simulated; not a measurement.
{"subject": "HfS₂ with V on 2.08% of the Hf sites (3.1×10²⁰ cm⁻³)", "series": ["Dopants on 2.08% of the Hf sites of HfS₂ (3.1×10²⁰ cm⁻³)", "V on Hf in HfS₂"], "host": {"name": "HfS₂", "space_group": "P-3m1", "conventional_vectors_ang": {"a": [1.815, -3.144, 0.0], "b": [1.815, 3.144, 0.0], "c": [0.0, 0.0, 5.88]}, "about": "Its lattice was relaxed beforehand in our DFT code, with r²SCAN+rVV10. It's the bulk layered crystal, and not a monolayer. Where the cell has several layers, only one holds a dopant.", "conduction_edge_at": "L", "valence_edge_at": "a point 0.17 Å⁻¹ from Γ"}, "cell": {"about": "One neutral dopant in a periodic cell with the undoped lattice, so the dopants form an ordered array, all of them substitutional, with no pairs, clusters or compensating defects. It doesn't show whether so much can be dissolved, or how much of it would be active in a real sample. In particular, one neutral dopant can't form a negative DX centre by taking another's electron.", "formula": "Hf47S96V", "nearest_dopants_apart_ang": 14.5, "vectors_ang": [[7.261, 12.576, 0.0], [-7.261, 12.576, 0.0], [0.0, 0.0, 17.64]]}, "structure": {"method": "r²SCAN+rVV10 in VASP 6.6.1 (our patched build), on a k-mesh of 3×3×3, through Γ, with our own optimiser. PBEsol first relaxed 6 starts with no symmetry in a cell of 72 atoms: the dopant on its site, with its neighbours moved out or in, with a bond broken in either of two ways, and shaken. r²SCAN+rVV10 then relaxed the lowest few there, each with the symmetry that it nearly had, and the best once more with no symmetry and a bond stretched. The lowest, and up to three others that might be lower at this concentration, were then relaxed in this cell. A form with less symmetry is taken only if it's lower by about 0.03 eV. In r²SCAN+rVV10, a dopant whose valence differs from the replaced atom's began with a moment, and unless one is given lost it, or was lower without it. A hybrid's own relaxation, which wasn't run, might trap a carrier that this leaves free.", "site": "Hf site, beside 6 S", "point_group": "-3m", "keeps_the_site's_symmetry": true, "dopant's_move_ang": 0.0, "bonds_ang": ["S 2.431", "S 2.431", "S 2.431", "S 2.431", "S 2.431", "S 2.431"], "moment_bohr_magnetons": 1.0, "the_replaced_atom's_bonds_ang": ["S 2.539", "S 2.539", "S 2.539", "S 2.539", "S 2.539", "S 2.539"], "atoms_near_the_dopant_ang": ["V 0.000 0.000 0.000", "S 0.000 1.991 1.394", "S 1.725 -0.996 1.394", "S 1.725 0.996 -1.394", "S -1.725 -0.996 1.394", "S -1.725 0.996 -1.394", "S 0.000 -1.992 -1.394", "Hf -1.797 3.112 0.000", "Hf 1.796 -3.112 0.000", "Hf 1.796 3.112 0.000", "Hf 3.593 0.000 0.000", "Hf -1.796 -3.112 0.000", "Hf -3.593 0.000 0.000"]}, "lattice_strain": {"method": "r²SCAN+rVV10 in VASP 6.6.1 (our patched build): the doped cell's stress, less the undoped cell's and corrected for the plane waves' cutoff and the forces left on its atoms, over the host's stiffness. This is the strain that would free the cell, to first order, averaged over the dopant's orientations. It includes the free carriers' own effect. The bands below are at the undoped lattice, and the gap's further change is the undoped host's under this strain, in r²SCAN+rVV10.", "known_error": "Against measured lattices, for 17 dopants in Si, Ge, diamond, GaAs, GaSb and two oxides, the median error in the strain over the dopants' density was 0.25 Å³, or 9%, with every sign right, which passed our check. In those oxides, Nb's in SrTiO₃ was 1% too large, and Sn's in In₂O₃ 37% too small. It has no layered host.", "mean_linear_strain_percent": -0.127, "by_axis_percent": {"across c": -0.153}, "linear_strain_over_the_dopants'_density_ang3": -4.11, "gap's_further_change_eV": -0.014}, "bands": {"method": "Each method is a self-consistent run in VASP 6.6.1 (our patched build) on the structure above, with a Gaussian smearing of 0.08 eV and no spin–orbit coupling. Our own script unfolds its orbitals by projecting them on the host's Bloch states. A doped cell's band edge is where most of the weight of the host's edge state has gone, so the dopant's own states may lie in the gap beyond it. Where the dopant splits degenerate states, an edge or valley is the mean of those that fold onto one k-point of the cell. Changes are from the same cell with no dopant, and an edge's own shift is against the mean potential at the cores of the host's atoms beyond the dopant's neighbours. A share on an atom is that of the weight within all the atoms' spheres. Carriers count as free where over half of their orbital (or 35%, if that gives a whole number of them) lies on the host's few states nearest the edge, or nearly all on its nearest dozen, and the edge itself holds some. Two filled orbitals that share one such state evenly count as one. The plane waves reach 330 eV, with the PAW files Hf_pv, S_GW and V_sv. The array folds host states near the conduction edge onto each other, and the dopant's self-consistent potential mixes them. The scattering potential is the root-mean-square matrix element between those that first become nearly level, about 0.00 eV from the edge and 1.00 Å⁻¹ apart, times the cell's volume. Where a second band is nearly level at the same wavevector, the mean includes the element with it too, which may be zero by symmetry. In the Born approximation the rate of scattering between them goes as its square. It isn't a mobility, and says nothing of scattering between other states. It's left out where the dopant mixes them strongly with further levels. Levels are from the doped cell's valence edge, and their ranges are over the k-points that were run. The dopant's own are the states with over a quarter of their weight on it, within the energies that were looked at.", "known_error": "Which of a dopant's carriers are bound, and its own levels, weren't checked against measurements, and one dopant in a cell can't be a mixture of charge states. Mo on 6.25% of In₂O₃'s In sites has no free electrons here in HSE06, though measured Mo-doped films have 2 to 5×10²⁰ cm⁻³. In our tests on F in ZnO and Al in Si, a cutoff of 620 eV with finer grids moved the meta-GGAs' change of gap, Fermi level and mass by at most 1%. For Al in 54 atoms of Si, a finer k-mesh moved HSE06's by 3%, 1% and under 1%. The array's shape matters. For 147 dopants in two shapes of cell, scaled to one concentration, r²SCAN's change of gap differed by a median of 0.012 eV (28% of it), and for one in ten by over 0.04 eV, or more than its own size. ", "r²SCAN, a meta-GGA": {"k_mesh": "3×3×3, through Γ", "spin": "It was started with a moment, and the array's moments are all parallel. An edge's level is the two spins' mean.", "outcome": "It gives no free carriers.", "moment_bohr_magnetons": {"cell": 1.0, "in_the_dopant's_sphere": 1.08, "in_its_neighbours'": -0.11}, "undoped_gap_eV": 1.388, "gap_change_eV": 0.016, "conduction_edge": {"shift_eV": 0.025, "weight_kept_percent": 80, "on_the_dopant_percent": 2.3, "split_in_the_minority_spin_between": [{"shift_eV": -0.214, "weight_percent": 15}, {"shift_eV": 0.024, "weight_percent": 80}], "minority_spin_over_majority_eV": -0.001}, "valence_edge": {"shift_eV": 0.009, "weight_kept_percent": 100, "on_the_dopant_percent": 0.1, "minority_spin_over_majority_eV": -0.002}, "gap_between_the_cell's_filled_and_empty_bands_at_the_k_points_run_eV": 0.54, "conduction_band_at_the_level_that_one_electron_for_each_dopant_would_reach": {"slope_over_the_undoped_band's": 0.99, "at_each_pair_of_k_points": [1.0, 0.99, 0.98, 0.98], "with_only_the_seven_nearest_put_down_to_the_array": 0.98, "with_the_array's_own_slowing": 0.97, "weight_kept_percent": 86, "on_the_dopant_percent": 1.8, "mostly_in_its_shell": "d", "on_the_replaced_atom_when_undoped_percent": 1.7}, "impurity_bands_in_the_gap": [{"spin": "majority", "mean_eV": 0.57, "range_eV": [0.54, 0.6], "filled_percent": 0, "on_the_dopant_percent": 78, "on_its_neighbours_percent": 12, "can_hold_electrons": 2}, {"spin": "minority", "mean_eV": 1.23, "range_eV": [1.17, 1.29], "filled_percent": 0, "on_the_dopant_percent": 74, "on_its_neighbours_percent": 9, "can_hold_electrons": 2}], "dopant's_own_levels": [{"shell": "d", "lies": "in the valence band", "spin": "majority", "mean_eV": -0.13, "range_eV": [-0.19, -0.08], "filled_percent": 100, "on_the_dopant_percent": 52}, {"shell": "d", "lies": "in the gap", "spin": "majority", "mean_eV": 0.57, "range_eV": [0.54, 0.59], "filled_percent": 0, "on_the_dopant_percent": 78}, {"shell": "d", "lies": "in the gap", "spin": "minority", "mean_eV": 1.23, "range_eV": [1.17, 1.27], "filled_percent": 0, "on_the_dopant_percent": 74}], "energies_looked_at_eV": [-1.1, 2.4], "notes": ["The cell's own gap is narrower than that between these edges, since other states lie between them."]}, "TASK, a meta-GGA made for band gaps": {"k_mesh": "3×3×3, through Γ", "spin": "It was started with a moment, and the array's moments are all parallel. An edge's level is the two spins' mean.", "outcome": "It gives no free carriers.", "moment_bohr_magnetons": {"cell": 1.0, "in_the_dopant's_sphere": 1.25, "in_its_neighbours'": -0.23}, "undoped_gap_eV": 1.941, "gap_change_eV": 0.012, "conduction_edge": {"shift_eV": 0.022, "weight_kept_percent": 82, "on_the_dopant_percent": 2.9, "split_in_the_minority_spin_between": [{"shift_eV": -0.232, "weight_percent": 13}, {"shift_eV": 0.021, "weight_percent": 82}], "minority_spin_over_majority_eV": -0.001}, "valence_edge": {"shift_eV": 0.01, "weight_kept_percent": 98, "on_the_dopant_percent": 0.8, "minority_spin_over_majority_eV": -0.005}, "gap_between_the_cell's_filled_and_empty_bands_at_the_k_points_run_eV": 0.575, "conduction_band_at_the_level_that_one_electron_for_each_dopant_would_reach": {"slope_over_the_undoped_band's": 0.98, "at_each_pair_of_k_points": [0.99, 0.98, 0.98, 0.98], "with_only_the_seven_nearest_put_down_to_the_array": 0.98, "with_the_array's_own_slowing": 0.97, "weight_kept_percent": 88, "on_the_dopant_percent": 2.0, "mostly_in_its_shell": "d", "on_the_replaced_atom_when_undoped_percent": 1.7}, "scattering_potential_for_electrons_eV_ang3": 29.0, "impurity_bands_in_the_gap": [{"spin": "majority", "mean_eV": 0.63, "range_eV": [0.61, 0.66], "filled_percent": 0, "on_the_dopant_percent": 80, "on_its_neighbours_percent": 12, "can_hold_electrons": 2}, {"spin": "minority", "mean_eV": 1.75, "range_eV": [1.7, 1.8], "filled_percent": 0, "on_the_dopant_percent": 78, "on_its_neighbours_percent": 8, "can_hold_electrons": 2}], "dopant's_own_levels": [{"shell": "d", "lies": "in the gap", "spin": "majority", "mean_eV": 0.02, "range_eV": [-0.02, 0.04], "filled_percent": 100, "on_the_dopant_percent": 66}, {"shell": "d", "lies": "in the gap", "spin": "majority", "mean_eV": 0.63, "range_eV": [0.61, 0.66], "filled_percent": 0, "on_the_dopant_percent": 80}, {"shell": "d", "lies": "in the gap", "spin": "minority", "mean_eV": 1.75, "range_eV": [1.7, 1.79], "filled_percent": 0, "on_the_dopant_percent": 78}, {"shell": "d", "lies": "in the conduction band", "spin": "majority", "mean_eV": 2.31, "range_eV": [2.29, 2.32], "filled_percent": 0, "on_the_dopant_percent": 37}], "energies_looked_at_eV": [-1.1, 3.0], "notes": ["The cell's own gap is narrower than that between these edges, since other states lie between them."]}, "LAK, a meta-GGA made for gaps and bonding": {"k_mesh": "3×3×3, through Γ", "spin": "It was started with a moment, and the array's moments are all parallel. An edge's level is the two spins' mean.", "outcome": "It gives no free carriers.", "moment_bohr_magnetons": {"cell": 1.0, "in_the_dopant's_sphere": 1.08, "in_its_neighbours'": -0.11}, "undoped_gap_eV": 1.62, "gap_change_eV": 0.013, "conduction_edge": {"shift_eV": 0.022, "weight_kept_percent": 83, "on_the_dopant_percent": 2.2, "split_in_the_minority_spin_between": [{"shift_eV": -0.264, "weight_percent": 12}, {"shift_eV": 0.02, "weight_percent": 83}], "minority_spin_over_majority_eV": -0.002}, "valence_edge": {"shift_eV": 0.008, "weight_kept_percent": 100, "on_the_dopant_percent": 0.1, "minority_spin_over_majority_eV": -0.003}, "gap_between_the_cell's_filled_and_empty_bands_at_the_k_points_run_eV": 0.682, "conduction_band_at_the_level_that_one_electron_for_each_dopant_would_reach": {"slope_over_the_undoped_band's": 0.99, "at_each_pair_of_k_points": [1.0, 0.99, 0.99, 0.98], "with_only_the_seven_nearest_put_down_to_the_array": 0.99, "with_the_array's_own_slowing": 0.97, "weight_kept_percent": 87, "on_the_dopant_percent": 1.6, "mostly_in_its_shell": "d", "on_the_replaced_atom_when_undoped_percent": 1.7}, "scattering_potential_for_electrons_eV_ang3": 26.0, "impurity_bands_in_the_gap": [{"spin": "majority", "mean_eV": 0.7, "range_eV": [0.68, 0.73], "filled_percent": 0, "on_the_dopant_percent": 80, "on_its_neighbours_percent": 12, "can_hold_electrons": 2}, {"spin": "minority", "mean_eV": 1.4, "range_eV": [1.35, 1.45], "filled_percent": 0, "on_the_dopant_percent": 77, "on_its_neighbours_percent": 9, "can_hold_electrons": 2}], "dopant's_own_levels": [{"shell": "d", "lies": "in the valence band", "spin": "majority", "mean_eV": -0.21, "range_eV": [-0.26, -0.11], "filled_percent": 100, "on_the_dopant_percent": 50}, {"shell": "d", "lies": "in the gap", "spin": "majority", "mean_eV": 0.7, "range_eV": [0.68, 0.72], "filled_percent": 0, "on_the_dopant_percent": 80}, {"shell": "d", "lies": "in the gap", "spin": "minority", "mean_eV": 1.4, "range_eV": [1.35, 1.44], "filled_percent": 0, "on_the_dopant_percent": 77}], "energies_looked_at_eV": [-1.2, 2.6], "notes": ["The cell's own gap is narrower than that between these edges, since other states lie between them."]}, "no_result": {"HSE06": "It wasn't run in this cell."}, "agreement": "The methods agree on the number of free carriers. At the undoped lattice the gap widens in r²SCAN, TASK and LAK."}, "run_times": ["PBEsol relaxation of a doped cell in VASP, 6 runs (72 atoms): 1,283 to 2,275 s each on 16 vCPUs (AMD EPYC).", "r²SCAN+rVV10 relaxation of a doped cell in VASP, 4 runs (72 to 144 atoms): 1,335 to 12,538 s each on 32 vCPUs (AMD EPYC, Intel Xeon).", "r²SCAN bands of the doped cell in VASP (144 atoms): 9,541 s on 32 vCPUs (AMD EPYC).", "r²SCAN bands of the undoped cell in VASP (144 atoms): 2,884 s on 32 vCPUs (Intel Xeon).", "TASK bands of the doped cell in VASP (144 atoms): 8,961 s on 32 vCPUs (AMD EPYC).", "TASK bands of the undoped cell in VASP (144 atoms): 3,398 s on 32 vCPUs (AMD EPYC).", "LAK bands of the doped cell in VASP (144 atoms): 6,621 s on 32 vCPUs (Intel Xeon).", "LAK bands of the undoped cell in VASP (144 atoms): 3,778 s on 32 vCPUs (AMD EPYC).", "r²SCAN+rVV10 stress of the doped cell in VASP (144 atoms): 15,394 s on 32 vCPUs (AMD EPYC).", "r²SCAN+rVV10 stress of the undoped cell in VASP (144 atoms): 5,462 s on 32 vCPUs (AMD EPYC)."]}